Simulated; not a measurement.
{"formula": "PbPaVO5", "space_group": "C2/c", "property": "relaxed structure and formation energy", "method": {"name": "r²SCAN", "program": "dft", "known_error": "On compounds of Pa to Cm in our tests, with or without rVV10, it missed over 50 measured formation enthalpies by 0.07 to 0.08 eV per atom and 147 volumes by 2.2% on average. Its competing phases and elements may have used any of our builds. Put on one zero, their energies agreed within 0.13 meV per atom in nine of ten, but about one magnetic run in fifty ended in another state."}, "notes": ["A learned potential took the relaxation's first steps, and DFT finished it. No distortion of lower symmetry was looked for, except any that an order of spins or orbitals brings, so the crystal may be unstable against one.", "The values with spin–orbit coupling rest on a further run, with no atom moved and the spins started along c. All the others leave it out. With Pa to Cm we haven't tested the coupling's effect on the formation energy against measurement, and it can differ much between functionals and between programs.", "The hull is built from a list of measured and predicted phases of these elements, in the same method. Most of those were relaxed by a learned potential and then loosely by DFT, which in a few left the potential's cell as it was.", "In our tests the cohesive energies of 22 transition metals missed by 0.4 eV per atom on average, and a compound carries its elements' errors in proportion.", "In our tests the cohesive energies of Th to Cm missed by up to 1 eV per atom.", "Without spin–orbit coupling, which lowers free atoms of Tl, Pb, Bi and Po, the cohesive energy is too high.", "A label such as O1 counts that element's sites, in the structure's order.", "The formation energy is relative to fcc Pb, tetragonal Pa, bcc V and O₂ molecules.", "Our list of phases has no other structure of this formula, so none was compared.", "Few compounds of Pa have been made, so a missing competing phase is likelier than usual.", "Protactinium has no stable isotope, so this crystal is radioactive.", "With spin–orbit coupling a gap in r²SCAN is usually too narrow, so it needn't be nearer the real one than the gap without.", "r²SCAN can choose the wrong magnetic order, or give one to a crystal that really has none."], "caution": "Some of these results are doubtful; see the notes after them.", "values": {"formation_energy_eV_per_atom": -2.726, "energy_above_hull_meV_per_atom": 144, "cohesive_energy_eV_per_atom": 6.23, "band_gap_eV": 0.43, "gap_is_direct": false, "least_direct_gap_eV": 0.49, "density_g_per_cm3": 7.3, "volume_Å3_per_atom": 16.19, "magnetic_order": "ferromagnetic", "kind_of_order_is_decided_in_this_method": false, "net_moment_μB_per_formula_unit": 2.0, "formation_energy_with_spin_orbit_eV_per_atom": -2.699, "band_gap_with_spin_orbit_eV": 0.31, "dimensions_of_bonding": 3, "is_polar": false, "nearest_neighbours_Å": {"V–O": 1.88, "Pa–O": 2.15, "Pb–O": 2.41}, "neighbours": {"Pb": "7 O at 2.41 to 3.00 Å", "Pa": "6 O (2 at 2.15, 2 at 2.17 and 2 at 2.22 Å) [PaO₆ octahedron, angles 86 to 94°]", "V": "4 O (2 at 1.88 and 2 at 1.89 Å) [VO₄ tetrahedron, angles 101 to 115°]", "O1": "2 Pa at 2.17 Å (135° apart) and 1 Pb at 2.41 Å", "O2": "1 V at 1.89 Å, 1 Pa at 2.22 Å and 2 Pb at 2.61 and 3.00 Å", "O3": "1 V at 1.88 Å, 1 Pa at 2.15 Å and 1 Pb at 2.71 Å"}, "shortest_distances_of_other_pairs_Å": {"Pb–V": 3.48, "Pa–V": 3.7, "Pb–Pa": 3.73}, "lowest_mixture_of_other_formulas": [{"formula": "PaVO4", "space_group": "P2/c", "share_of_atoms": 0.536, "formation_energy_eV_per_atom": -3.371, "structure_is_from": "our own calculations"}, {"formula": "Pb4V2O9", "space_group": "Pnma", "share_of_atoms": 0.268, "formation_energy_eV_per_atom": -1.981}, {"formula": "PbPa2O6", "space_group": "P-3m1", "share_of_atoms": 0.161, "formation_energy_eV_per_atom": -3.316, "structure_is_by_analogy": true}, {"formula": "Pb", "share_of_atoms": 0.036}], "energy_above_that_mixture_meV_per_atom": 144}, "structure": {"cell": {"a": 7.187, "b": 9.833, "c": 8.019, "beta": 113.94}, "sites": [["Pb", "4e", 0, 0.3292, 0.25], ["Pa", "4a", 0, 0, 0], ["V", "4e", 0, 0.6833, 0.25], ["O", "4e", 0, 0.0843, 0.25], ["O", "8f", 0.1063, 0.2044, 0.6189], ["O", "8f", 0.1875, 0.4381, 0.9129]], "relaxed_in": "r²SCAN", "before_relaxation": {"source": "a calculated one from the Alexandria database", "space_group": "C2/c", "cell": {"a": 7.332, "b": 9.938, "c": 8.136, "beta": 114.65}, "sites": [["Pb", "4e", 0, 0.3265, 0.25], ["Pa", "4a", 0, 0, 0], ["V", "4e", 0, 0.6832, 0.25], ["O", "4e", 0, 0.0804, 0.25], ["O", "8f", 0.1042, 0.204, 0.6149], ["O", "8f", 0.1914, 0.442, 0.9111]]}}, "notes_on_the_results": {"notes": ["Through its 7 O, Pb shares edges with 2 Pb, 4 Pa and 1 V, and corners with 4 V. Through its 6 O, Pa shares edges with 4 Pb, and corners with 2 Pa (Pa–O–Pa 135°) and 4 V. Through its 4 O, V shares an edge with 1 Pb, and corners with 4 Pb and 4 Pa.", "The magnetic order is undecided, since the lowest states are too close to rank with confidence.", "The gap depends on the order: in r²SCAN and on the same k-points, another state, with opposed spins and no net moment, has a gap that is 0.19 eV wider.", "The band gap is indirect, from the zone-boundary point k = (0, 1, 0) to Γ. Both edges of the gap belong to the majority spin. The least direct gap within one spin lies at Γ. Here k is in the reciprocal axes of the conventional cell.", "Spin–orbit coupling changes the gap by at most a third, and on average narrows the direct gaps by under a third of the least one, so the bands are taken not to be inverted by it.", "Without a U, the gap in r²SCAN of a compound with moments on an open d shell can be several times too narrow."]}, "run_times": {"relaxation_and_ground_state": ["The learned potential PET-OMat, first guess at the structure, which DFT may not use (16 atoms): 8 s on 4 vCPUs (AMD EPYC).", "r²SCAN single point, 6 runs (16 atoms): from 11 s (48 k-points, light settings) to 33 s (48 k-points, spin-polarised, light settings) on 4 vCPUs (Intel Xeon), summing to 2.3 min.", "r²SCAN single point, 12 runs (spin-polarised): from 19 s to 39 s (both of those: 32 atoms, 24 k-points, light settings) on 16 vCPUs (Intel Xeon), summing to 5.6 min.", "r²SCAN relaxation (16 atoms, 84 k-points, spin-polarised, 7 steps): 52 s on 16 vCPUs (Intel Xeon).", "r²SCAN single point with band energies, 3 runs (16 atoms, spin-polarised): from 18 s (48 k-points, bands at 16 k-points) to 43 s (160 k-points, bands at 177 k-points) on 16 vCPUs (Intel Xeon), summing to 87 s.", "r²SCAN+SOC single point with band energies, 2 runs (16 atoms, 48 k-points): 34 s (with a search for the band edges over many further k-points) and 49 s (bands at 16 k-points) on 16 vCPUs (Intel Xeon).", "Together these used 2.6 vCPU-hours."]}}